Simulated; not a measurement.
{"formula": "Sc5Co4Ni", "space_group": "P4/mmm", "property": "surface energy and work function", "of": {"face": "(1 0 0)", "terminations": ["5 Sc, with Co4Ni at 1.57 Å beneath it as cut", "Co4Ni, with 5 Sc at 1.57 Å beneath it as cut"]}, "method": {"name": "r²SCAN on a slab", "program": "dft", "known_error": "In our r²SCAN tests on four faces of Fe and Ni, work functions were 0.25 to 1.0 eV too low, and Fe's mean surface energy matched measurement; other magnets' are untested."}, "notes": ["The slab was started in the crystal's magnetic order, and no other was tried at the face.", "The surface stress is rough: in our test on one face of a metal, it went from 0.8 to 1.9 N/m with the mesh and the thickness.", "The moments are sizes, for each element's outermost atoms, however deep those lie. Each is within a sphere whose radius is about 0.4 of its atom's shortest bond, so a change in that bond at the face changes the value by that alone.", "The slab's two sides differ, so its energy and stress are their means, and any pair of numbers is in the order of the terminations.", "The slab is bare and stoichiometric. A learned potential (PET-OMat) chose its cut and starting positions, from which r²SCAN relaxed it, with its middle held. A reconstruction may have been missed, and no other thickness was tried.", "The remaining notes are on the crystal's structure and ground state.", "r²SCAN puts the magnetic metals Cr, Fe and Co too low in energy beside many of their compounds, so one that has been made can seem unstable, most of all where that element is among its competing phases.", "r²SCAN can give a metal moments that are too large, or that the real one lacks, and can choose the wrong order."], "values": {"mean_surface_energy_J_per_m2": 2.07, "work_function_eV": [3.47, 4.1], "mean_tensile_surface_stress_averaged_over_directions_N_per_m": 0.7, "outer_atoms_move_out_from_slab_middle_A": [{"Sc": -0.06}, {"Co": 0.01, "Ni": -0.2}], "moment_within_spheres_of_topmost_atoms_μB": [{"Sc": 0.14, "Co": 1.24}, {"Sc": 0.29, "Co": 1.84}], "their_moment_within_spheres_in_the_crystal_μB": [{"Sc": 0.31, "Co": 1.17}, {"Sc": 0.31, "Co": 1.17}]}, "structure": {"cell": {"a": 3.146, "c": 15.666}, "sites": [["Sc", "1a", 0, 0, 0], ["Sc", "2g", 0, 0, 0.1996], ["Sc", "2g", 0, 0, 0.3984], ["Co", "2h", 0.5, 0.5, 0.1005], ["Co", "2h", 0.5, 0.5, 0.3024], ["Ni", "1d", 0.5, 0.5, 0.5]], "relaxed_in": "r²SCAN", "starting_structure": "a calculated one from the Open Quantum Materials Database", "slab": {"atoms": 40, "thickness_A": 12.6, "surface_cell": {"a": 3.15, "b": 15.67, "gamma": 90.0}}}, "ground_state": {"method": "r²SCAN", "program": "dft", "energy_above_hull_meV_per_atom": 4, "magnetic_order": "ferromagnetic"}, "notes_on_the_results": {"notes": ["Relaxing forms new Co–Co bonds of 2.41 Å in place of severed ones.", "The cut breaks 32.5 Sc–Co (2.69 to 2.75 Å), 10.1 Sc–Sc (3.15 Å), 8.1 Co–Co (3.15 Å), 8.1 Sc–Ni (2.74 Å) and 2.0 Ni–Ni (3.15 Å) bonds per nm², for the two new faces together.", "Another cut of this face gives 2.04 J/m², as the mean of its two sides."]}, "run_times": {"this_property": ["The learned potential PET-OMat, first guess at the structure, which DFT may not use (10 atoms): 10 s on 4 vCPUs (AMD EPYC).", "The learned potential PET-OMat, screening and relaxations of candidate slabs, 4 runs (at most 96 atoms): from 25 s (1 face) to 1.9 min (15 faces) on 16 vCPUs (Intel Xeon), summing to 3.3 min.", "r²SCAN relaxation in a fixed cell, 4 runs (spin-polarised, cell with vacuum): from 33 s (10 atoms, 144 k-points, 5 steps) to 8.4 min (40 atoms, 36 k-points, 6 steps) on 16 vCPUs (Intel Xeon), summing to 20 min.", "r²SCAN single point, 7 runs (spin-polarised): from 38 s (10 atoms, 324 k-points, cell with vacuum) to 9.7 min (40 atoms, 72 k-points, cell with vacuum) on 16 vCPUs, summing to 26 min.", "Together these used 13 vCPU-hours.", "These runs were for 4 cuts of its faces together."]}}